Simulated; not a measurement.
{"property": "hyperfine couplings of a paramagnetic defect, as ESR and ENDOR would see them", "host": "zinc-blende GaAs", "formula": "GaAs", "defect": "Si on a site of As next to a vacancy of As", "symbol": "Si_As–v_As", "charge": 1, "spin_S": "1/2", "method": "Every coupling is calculated by DFT, and not measured, in the plane-wave PAW program VASP 6.6.1 (a patched build), with the tensors as in Szász, Hornos, Marsman and Gali (Phys. Rev. B 88, 075202). Each is under its method's name: the screened hybrid HSE06; DD-PBE0, an unscreened hybrid with a share of 1/ε∞ = 0.086 of exact exchange (with ε∞ from r²SCAN in our DFT code); the meta-GGA r²SCAN; or the GGA PBEsol. With less exact exchange a trapped carrier tends to spread further. The cell has 216 sites, on r²SCAN's lattice from our DFT code, with one mean-value k-point, a cutoff of 280 eV and the PAW files As_GW, Ga_GW and Si_GW. The starting structure and the spin came from an earlier search over sites, shapes and spins, in r²SCAN and HSE06 in our DFT code. HSE06 relaxed it at that spin, aiming at forces under 0.05 eV/Å. Each method was then made self-consistent at that one structure and spin, from HSE06's orbitals. To show the one k-point's error, which is probably smaller in the hybrids, PBEsol was also run on a 2×2×2 Monkhorst–Pack mesh. It leaves out the frozen core's polarisation at As, Ga and Si. No quadrupole coupling is given for Ga, as the field gradient there depends too much on the PAW file or on spin–orbit coupling. The calculation is scalar-relativistic, with no spin–orbit coupling, and so has no g shift and no orbital term. It has no vibrations either. Nuclear spins, moments and abundances are from EasySpin's table, after Stone (IAEA INDC(NDS)-0658 and 0650).", "lab_check": "For nuclei other than transition-metal guests' own, the method passed its check against 73 measured couplings of 45 centres: HSE06's median error in a coupling's size was 7%, with 65 within 30%. DD-PBE0's was 7%, r²SCAN's 10% and PBEsol's 19%. HSE06's median error in 16 measured quadrupole couplings' sizes was 8%, and 58 of 71 centres had the point group of their source's model. Signs weren't checked, and many of the measured values were read from abstracts or from others' tables. Another 8 measured centres have no finished calculation.", "known_error": "In tests in HSE06 on a few centres, the largest coupling of the atom with the most spin changed by up to 7% in a cell twice as large (5 centres, in SiC, AlN, Si₃N₄ and HfO₂), by up to 3% with a higher cutoff and finer grids (9 centres), and by under 1% when relaxed further (10). In the first two of those tests, weaker couplings changed by up to 11% and 6%. All of those were at the Γ point. For five more centres in smaller cells of InGaZnO₄, In₂O₃ and ZnO, three of them at a mean-value point, the higher cutoff and finer grids changed none by over 4%. In narrower gaps the spin reaches further, and the errors are larger: for Se⁺ in Si, in PBEsol, 512 sites on a mesh changed the nearest Si's coupling by about 20%, and a weaker one by over a factor of two. Each PAW file was tested on a few small radicals or free ions, against all-electron X2C in PySCF in the same functional, with the coupling's operator by our own code. Each isotope below has VASP's error in a for the worst test with s-like spin, and for the worst with pure p or d spin, whose a comes from polarisation alone, where there was such a test. Those errors are percentages of the all-electron HSE06 value, and a positive one lies on the side away from zero. With p or d spin, much of r²SCAN's and PBEsol's difference from HSE06 in a is this error in the core's treatment, so b and the atoms' spins compare the functionals more fairly. The field gradients weren't tested in that way. Quadrupole couplings of B, Zn, Ga, Ge and In may be somewhat off. Searching 61 defects again, with three times the random moves, found a lower state at 7 of their 183 stable charges (4%).", "definitions": "Couplings are for H = S·A·I, with the state's whole spin S, and include the sign of the isotope's magnetic moment. The isotropic part a is the contact term. The axial part b is half of the dipolar principal value of largest size, so an axial tensor has a + 2b along its axis and a − b across it. At g = 2, 28.0 MHz splits a line by 1 mT. Vzz is the electric field gradient's principal value of largest size, and η is |Vxx − Vyy|/|Vzz|. In the methods other than HSE06, b and Vzz are from the principal values whose axes lie nearest to HSE06's. An atom's spin is the net spin, in electrons, of all the space that is nearer to it than to any other atom, so a vacancy's is shared among its neighbours. The parts by angular momentum are those within its PAW sphere, which misses much of a diffuse orbital and can take in some of a neighbour's. Places are in Å from the defect's middle. They and the axes are in the Cartesian frame of the primitive cell below. A small v is a vacancy.", "notes": ["In the search this charge was never the lowest, at any Fermi level in the gap, so it would be seen only out of equilibrium, as after light or irradiation."], "structure_in_HSE06": {"in_words": "One Si lies on a 4-fold site of As, with 4 Ga at 2.35 to 2.42 Å. A 4-fold site of As is empty, 4.00 Å from the Si.", "atoms_as_element_x_y_z_spin": ["Si 1.41 -0.03 -1.42 0.00", "Ga 0.24 1.63 -0.24 0.08", "Ga 0.04 -1.34 -2.84 0.00", "Ga 2.84 -1.33 -0.03 0.00", "Ga 2.78 1.42 -2.78 0.00", "Ga -2.82 1.43 2.81 0.40", "Ga -3.06 -1.60 -0.22 0.09", "Ga 0.25 -1.63 3.07 0.09"]}, "spin_on_all_atoms_by_element": {"HSE06": {"As": 0.24, "Ga": 0.76, "Si": 0.0}, "DD-PBE0": {"As": 0.25, "Ga": 0.74, "Si": 0.0}, "r²SCAN": {"As": 0.25, "Ga": 0.74, "Si": 0.0}, "PBEsol": {"As": 0.26, "Ga": 0.73, "Si": 0.0}, "PBEsol on the mesh": {"As": 0.26, "Ga": 0.73, "Si": 0.01}}, "isotopes": {"²⁹Si": {"I": "1/2", "γ/2π_MHz/T": -8.465, "natural_abundance_percent": 4.6832, "tests_on_radicals": {"with s-like spin": {"all_electron_a_in_HSE06_MHz": -416, "VASP's_error_percent": {"HSE06": 1, "r²SCAN": -5, "PBEsol": 2}}, "with pure p spin": {"all_electron_a_in_HSE06_MHz": -145, "VASP's_error_percent": {"HSE06": 3, "r²SCAN": -15, "PBEsol": 8}}, "VASP's_error_in_b_in_HSE06_percent": -1}}, "⁶⁹Ga": {"I": "3/2", "γ/2π_MHz/T": 10.248, "Q_barn": 0.171, "natural_abundance_percent": 60.108, "tests_on_radicals": {"with s-like spin": {"all_electron_a_in_HSE06_MHz": 1783, "VASP's_error_percent": {"HSE06": 1, "r²SCAN": -4, "PBEsol": 1}}, "with pure p spin": {"all_electron_a_in_HSE06_MHz": -310, "VASP's_error_percent": {"HSE06": 6, "r²SCAN": 39, "PBEsol": 2}}, "VASP's_error_in_b_in_HSE06_percent": 3}}, "⁷⁵As": {"I": "3/2", "γ/2π_MHz/T": 7.315, "Q_barn": 0.314, "natural_abundance_percent": 100.0, "tests_on_radicals": {"with s-like spin": {"all_electron_a_in_HSE06_MHz": 1127, "VASP's_error_percent": {"HSE06": 2, "r²SCAN": -3, "PBEsol": 3}}, "with pure p spin": {"all_electron_a_in_HSE06_MHz": -25.0, "VASP's_error_percent": {"HSE06": 43, "r²SCAN": 218, "PBEsol": -30}}, "VASP's_error_in_b_in_HSE06_percent": 1}}}, "about_the_shells": "No symmetry was imposed on the runs. The approximate point group has those of the crystal's operations that keep the nearby atoms within 0.07 Å (0.2 Å in a flexible network, if its bonds match), and the main spins and their couplings within 15%, in HSE06 or on a mesh if one was run. Spins and tensors are averaged over it, since the supercell and its k-point often have less symmetry than the defect. Where they split like nuclei by more than that, the group found is too low. A shell is the nuclei of one element that lie about as far from the defect's middle and whose principal values match within about 5% of the largest, by symmetry or by chance. Its values are their mean, and its place, neighbours and axis are those of one of them. Only the defect's own atoms, those with the most spin and the most strongly coupled are given, and none that lies nearly as close to the defect's image in the next cell. The values are for one frozen structure, whose spin can be gathered on fewer atoms than ESR finds. A real centre that hops or tunnels between like distortions shows their average, and one on another of the host's sites may differ.", "approximate_point_group": "Cs", "shells": [{"nucleus": "²⁹Si", "count": 1, "role": "the defect's own", "place_Å": "1.41 -0.03 -1.41", "from_the_nearest_atom_with_the_most_spin_Å": 6.15, "neighbours": "4 Ga at 2.35 to 2.42 Å", "spin_on_each_atom": {"HSE06": 0.002, "DD-PBE0": 0.002, "r²SCAN": 0.002, "PBEsol": 0.003, "PBEsol on the mesh": 0.005}, "isotropic_a_MHz": {"HSE06": 1.15, "DD-PBE0": 1.08, "r²SCAN": 1.03, "PBEsol": 1.0, "PBEsol on the mesh": -0.24}, "axial_b_MHz": {"HSE06": -0.15, "DD-PBE0": -0.17, "r²SCAN": -0.26, "PBEsol": -0.11, "PBEsol on the mesh": -0.52}, "principal_values_in_HSE06_MHz": [1.44, 1.17, 0.84]}, {"nucleus": "⁶⁹Ga", "count": 1, "role": "the one with the most spin in HSE06", "place_Å": "-2.82 1.43 2.81", "neighbours": "3 As at 2.45 to 2.46 Å", "spin_on_each_atom": {"HSE06": 0.403, "DD-PBE0": 0.361, "r²SCAN": 0.389, "PBEsol": 0.324, "PBEsol on the mesh": 0.325}, "spin_in_its_sphere_in_HSE06": {"s": 0.053, "p": 0.171, "d": 0.001}, "isotropic_a_MHz": {"HSE06": 787, "DD-PBE0": 659, "r²SCAN": 746, "PBEsol": 552, "PBEsol on the mesh": 548}, "axial_b_MHz": {"HSE06": 70.0, "DD-PBE0": 64.1, "r²SCAN": 71.2, "PBEsol": 57.1, "PBEsol on the mesh": 57.3}, "principal_values_in_HSE06_MHz": [927, 717, 717], "axis_of_b_in_HSE06": "-0.57 0.59 0.57"}, {"nucleus": "⁶⁹Ga", "count": 1, "place_Å": "-5.66 1.46 5.66", "from_the_nearest_atom_with_the_most_spin_Å": 4.03, "neighbours": "4 As at 2.45 to 2.48 Å", "spin_on_each_atom": {"HSE06": 0.017, "DD-PBE0": 0.016, "r²SCAN": 0.017, "PBEsol": 0.016, "PBEsol on the mesh": 0.015}, "spin_in_its_sphere_in_HSE06": {"s": 0.004, "p": 0.009, "d": 0.002}, "isotropic_a_MHz": {"HSE06": 62.5, "DD-PBE0": 57.1, "r²SCAN": 60.9, "PBEsol": 52.7, "PBEsol on the mesh": 44.1}, "axial_b_MHz": {"HSE06": 4.36, "DD-PBE0": 4.09, "r²SCAN": 4.69, "PBEsol": 3.65, "PBEsol on the mesh": 3.69}, "principal_values_in_HSE06_MHz": [71.3, 58.8, 57.5], "axis_of_b_in_HSE06": "-0.47 0.75 0.47"}, {"nucleus": "⁶⁹Ga", "count": 2, "place_Å": "-5.66 4.28 2.84", "from_the_nearest_atom_with_the_most_spin_Å": 4.02, "neighbours": "4 As at 2.45 to 2.47 Å", "spin_on_each_atom": {"HSE06": 0.016, "DD-PBE0": 0.015, "r²SCAN": 0.016, "PBEsol": 0.015, "PBEsol on the mesh": 0.015}, "spin_in_its_sphere_in_HSE06": {"s": 0.004, "p": 0.008, "d": 0.002}, "isotropic_a_MHz": {"HSE06": 53.5, "DD-PBE0": 46.9, "r²SCAN": 51.6, "PBEsol": 41.5, "PBEsol on the mesh": 42.5}, "axial_b_MHz": {"HSE06": 4.18, "DD-PBE0": 3.95, "r²SCAN": 4.49, "PBEsol": 3.55, "PBEsol on the mesh": 3.55}, "principal_values_in_HSE06_MHz": [61.8, 49.9, 48.8], "axis_of_b_in_HSE06": "-0.48 0.51 0.71"}, {"nucleus": "⁷⁵As", "count": 1, "place_Å": "-4.23 0.02 4.23", "from_the_nearest_atom_with_the_most_spin_Å": 2.45, "neighbours": "4 Ga at 2.45 to 2.48 Å", "spin_on_each_atom": {"HSE06": 0.04, "DD-PBE0": 0.038, "r²SCAN": 0.039, "PBEsol": 0.035, "PBEsol on the mesh": 0.038}, "spin_in_its_sphere_in_HSE06": {"s": 0.002, "p": 0.016, "d": 0.001}, "isotropic_a_MHz": {"HSE06": 34.6, "DD-PBE0": 24.7, "r²SCAN": 39.3, "PBEsol": 19.1, "PBEsol on the mesh": 15.5}, "axial_b_MHz": {"HSE06": 12.5, "DD-PBE0": 12.1, "r²SCAN": 13.1, "PBEsol": 10.9, "PBEsol on the mesh": 12.0}, "principal_values_in_HSE06_MHz": [59.7, 23.9, 20.3], "axis_of_b_in_HSE06": "-0.65 -0.40 0.65", "quadrupole_coupling_eQVzz/h_MHz": {"HSE06": 23.9, "DD-PBE0": 25.6, "r²SCAN": 24.1, "PBEsol": 26.8, "PBEsol on the mesh": 27.1}, "η_in_HSE06": 0.43}, {"nucleus": "⁷⁵As", "count": 2, "place_Å": "-1.40 2.85 4.23", "from_the_nearest_atom_with_the_most_spin_Å": 2.46, "neighbours": "4 Ga at 2.45 to 2.48 Å", "spin_on_each_atom": {"HSE06": 0.04, "DD-PBE0": 0.039, "r²SCAN": 0.04, "PBEsol": 0.036, "PBEsol on the mesh": 0.036}, "spin_in_its_sphere_in_HSE06": {"s": 0.002, "p": 0.017, "d": 0.001}, "isotropic_a_MHz": {"HSE06": 28.9, "DD-PBE0": 18.8, "r²SCAN": 33.7, "PBEsol": 13.3, "PBEsol on the mesh": 14.0}, "axial_b_MHz": {"HSE06": 13.0, "DD-PBE0": 12.7, "r²SCAN": 13.6, "PBEsol": 11.7, "PBEsol on the mesh": 11.5}, "principal_values_in_HSE06_MHz": [54.9, 17.6, 14.2], "axis_of_b_in_HSE06": "0.37 0.64 0.67", "quadrupole_coupling_eQVzz/h_MHz": {"HSE06": 26.9, "DD-PBE0": 28.6, "r²SCAN": 27.0, "PBEsol": 29.7, "PBEsol on the mesh": 29.1}, "η_in_HSE06": 0.32}, {"nucleus": "⁶⁹Ga", "count": 2, "place_Å": "0.25 -1.63 3.07", "from_the_nearest_atom_with_the_most_spin_Å": 4.34, "neighbours": "3 As at 2.40 Å", "spin_on_each_atom": {"HSE06": 0.086, "DD-PBE0": 0.089, "r²SCAN": 0.082, "PBEsol": 0.094, "PBEsol on the mesh": 0.098}, "spin_in_its_sphere_in_HSE06": {"s": 0.002, "p": 0.03, "d": 0.001}, "isotropic_a_MHz": {"HSE06": 18.4, "DD-PBE0": 19.4, "r²SCAN": 23.4, "PBEsol": 17.6, "PBEsol on the mesh": 16.9}, "axial_b_MHz": {"HSE06": 12.1, "DD-PBE0": 13.8, "r²SCAN": 12.9, "PBEsol": 15.2, "PBEsol on the mesh": 15.9}, "principal_values_in_HSE06_MHz": [42.6, 6.37, 6.22], "axis_of_b_in_HSE06": "0.57 -0.54 0.62"}, {"nucleus": "⁶⁹Ga", "count": 1, "place_Å": "0.24 1.63 -0.24", "from_the_nearest_atom_with_the_most_spin_Å": 4.32, "neighbours": "1 Si at 2.35 Å and 2 As at 2.42 Å", "spin_on_each_atom": {"HSE06": 0.077, "DD-PBE0": 0.081, "r²SCAN": 0.073, "PBEsol": 0.087, "PBEsol on the mesh": 0.078}, "spin_in_its_sphere_in_HSE06": {"s": 0.002, "p": 0.026, "d": 0.001}, "isotropic_a_MHz": {"HSE06": 15.0, "DD-PBE0": 13.8, "r²SCAN": 18.3, "PBEsol": 9.37, "PBEsol on the mesh": 11.8}, "axial_b_MHz": {"HSE06": 10.4, "DD-PBE0": 12.1, "r²SCAN": 11.0, "PBEsol": 13.6, "PBEsol on the mesh": 11.9}, "principal_values_in_HSE06_MHz": [35.9, 4.73, 4.36], "axis_of_b_in_HSE06": "-0.59 -0.55 0.59"}], "agreement_between_methods": {"about": "Each is against HSE06. The overlap is 1 − Σ|s − s′|/Σ(|s| + |s′|) over all atoms, and is 1 where their spins are the same. The counts and the mean are over the shells above that have a principal value of 5 MHz or more in HSE06, and the mean is of the changes' sizes, in the principal value whose axis lies nearest to that of HSE06's largest.", "DD-PBE0": {"overlap_of_the_atoms'_spins": 0.95, "shells_with_the_same_sign_of_a": "7 of 7", "same_strongest_shell": true, "mean_change_in_the_largest_principal_value_percent": 13}, "r²SCAN": {"overlap_of_the_atoms'_spins": 0.97, "shells_with_the_same_sign_of_a": "7 of 7", "same_strongest_shell": true, "mean_change_in_the_largest_principal_value_percent": 8}, "PBEsol": {"overlap_of_the_atoms'_spins": 0.91, "shells_with_the_same_sign_of_a": "7 of 7", "same_strongest_shell": true, "mean_change_in_the_largest_principal_value_percent": 21}}, "host_crystal": {"space_group": "F-43m", "primitive_cell_Å": ["2.8340 -2.8341 0.0000", "-2.8340 0.0000 -2.8340", "2.8340 2.8341 0.0000"], "supercell_matrix": [[3, 6, 3], [3, 0, 3], [3, 0, -3]], "nearest_image_Å": 17}, "run_times": ["a rough start in PBEsol or PBEsol+U, an HSE06 relaxation, and the couplings in HSE06 and then in the three other methods, and in PBEsol on a mesh, in VASP (215 atoms): 8,173 s on 32 vCPUs (AMD EPYC)."]}